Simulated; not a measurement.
{"material": "W₂B on AlGaN₂(000-1)", "family": "contacts to nitride semiconductors", "design": {"semiconductor": "AlGaN2", "face": "(000-1)", "contact": "W2B"}, "name": "W₂B on AlGaN₂(000-1)", "semiconductor": "AlGaN2", "semiconductor_face": "(000-1)", "contact": "W2B", "contact_structure": "relaxed from COD 1511333", "contact_space_group": "I4/mcm", "spin": "none, so any magnetic order is left out", "terminating_element": null, "segregated_element": null, "method": "Periodic cells of alternating semiconductor and contact, each with two interfaces and its own orientation of the contact, which takes the strain. The learned potential PET-MAD chose each cell's endings and arrangement. Our DFT code then relaxed all but the semiconductor's middle in r²SCAN (PAW, 480 eV). A barrier joins r²SCAN's Fermi level to the bulk's HSE06 band edges through the electrostatic potential in that middle, with spin–orbit coupling in the valence edge. It is the named face's, and the interface energy is the mean of that face's and the opposite one's. The interface energy is against the bulk semiconductor and the strained contact, whose strain energy is the learned potential's, at the chemical potentials given, which are in the middle of any range that is left free, and against the pure element for any added atoms. That with no reservoir has each cell at the potentials that favour it least, of those that the two crystals allow with the difference between the two mixed elements held as given. A relaxation has settled once its forces are under 0.12 eV/Å and the next step promises under 0.03 eV, or once they are under 0.35 eV/Å and two steps have gained under 0.03 eV.", "check_against_measurements": {"summary": "This method failed its comparison with measurements on such contacts. Against published electron barriers of 13 contacts on GaN and AlN, it was 1.16 eV off (root mean square), though studies of n-type and p-type layers differ by more than that among themselves. Within one study, the difference between two contacts was 1.00 eV off, which is worse than the 0.42 eV of predicting none. AlGaN₂, BN, most compounds and interface energies are unchecked. That comparison came before the search was made to favour stoichiometric faces, and a rerun of most of its cases was still worse than predicting none. The calculated gaps of GaN and AlN are 3.15 and 5.61 eV, against a measured 3.43 (Liu et al., MRS Proceedings) and 6.02 (Physical Review B 82, 075208, 2010). So these values are this method's, and aren't known to be a real contact's.", "properties": {}}, "notes": ["across this face the ordered alloy is a stack of pure planes, and each face is tried with only three of its four endings, so which parent compound's layer the contact meets, and a surplus of up to a plane, needn't be a preference", "on this polar face the barrier is rough, as the potential's slope in the semiconductor's middle is followed in a straight line to the face", "every interface is clean and at 0 K; the search lets the outer 3 to 4 Å of each crystal mix, which for a reactive metal can take up most or all of the contact, as that may be only 11 Å thick", "the search is short and can miss the lowest arrangement, and the barriers have no image lowering or band bending", "the k-mesh is shifted to leave out the zone's centre, so states at a band's very edge aren't sampled; a negative barrier means that the Fermi level lies in the band, and its size is rough", "VASP supplied the band edges' small steps from the k-mesh to the true extrema, and the spin–orbit shift", "the two mixed elements' chemical potentials differ as the energies of formation of AlN and GaN do, or as nearly as the contact allows", "in choosing the cells, any more or less N than a stoichiometric face has was priced at whichever end of the semiconductor's range of chemical potentials favours it least", "AlGaN₂ is an ordered crystal, which stands for the alloy with equal parts", "the search could add or remove outer atoms, so the element that meets the contact needn't be the one that usually ends this face"], "caution": "Some of these results are doubtful; see the notes after them.", "electron_barrier_eV": 1.33, "hole_barrier_eV": 2.86, "hse06_band_gap_eV": 4.18, "interface_energy_J_per_m2": 2.34, "interface_energy_with_no_reservoir_J_per_m2": 2.79, "values_are": "means over the cells", "cells_without_a_result": 0, "barrier_standard_error_eV": 0.19, "barrier_standard_error_is": "from the 0.27 eV by which such a contact's cells usually scatter", "chemical_potentials_against_the_elements_eV": {"Al": -2.6, "Ga": -0.65, "N": -0.65, "W": -0.2, "B": -0.4}, "cells": [{"contact_face": "(101)", "contact_strains_percent": [0.3, -2.0], "area_angstrom2": 60.0, "formula": "Al28B28Ga28N61W48", "electron_barrier_eV": 1.43, "hole_barrier_eV": 2.76, "interface_energy_J_per_m2": 2.08, "rough_electron_barrier_at_the_opposite_face_eV": 2.06, "k_mesh": [6, 2, 1], "largest_force_eV_per_angstrom": 0.061, "relaxation_settled": true, "thickest_mixed_layer_angstrom": 0.0, "contact_atoms": 76, "contact_atoms_over_3.6_angstrom_from_the_semiconductors": 47, "structure_from_the_learned_potential": {"lattice_angstrom": [[4.718, 2.724, 0.0], [-7.864, 8.172, 0.0], [-1.933, 2.006, 36.604]], "species": ["W", "W", "W", "B", "B", "B", "W", "W", "W", "W", "B", "W", "B", "W", "W", "W", "W", "B", "B", "N", "B", "N", "N", "N", "N", "Ga", "Ga", "Ga", "Ga", "Ga", "Ga", "Ga", "N", "N", "N", "N", "N", "N", "N", "Al", "Al", "Al", "Al", "Al", "Al", "Al", "N", "N", "N", "N", "N", "N", "N", "Ga", "Ga", "Ga", "Ga", "Ga", "Ga", "Ga", "N", "N", "N", "N", "N", "N", "N", "Al", "Al", "Al", "Al", "Al", "Al", "Al", "N", "N", "N", "N", "N", "N", "N", "Ga", "Ga", "Ga", "Ga", "Ga", "Ga", "Ga", "N", "N", "N", "N", "N", "N", "N", "Al", "Al", "Al", "Al", "Al", "Al", "Al", "N", "N", "N", "N", "N", "N", "N", "Ga", "Ga", "Ga", "Ga", "Ga", "Ga", "Ga", "N", "N", "N", "N", "N", "N", "N", "Al", "Al", "Al", "Al", "Al", "Al", "Al", "N", "N", "N", "N", "N", "N", "N", "B", "B", "W", "W", "W", "W", "B", "W", "B", "B", "W", "W", "W", "W", "B", "B", "B", "W", "W", "W", "W", "W", "W", "B", "B", "B", "W", "W", "W", "W", "W", "W", "B", "B", "B", "W", "W", "W", "W", "W", "W", "B", "B", "B", "W", "W", "W", "W", "W", "W", "B", "B", "B", "W", "W", "W"], "cartesian_positions_angstrom": [[-2.818, 3.942, -13.344], [-2.271, 8.478, -13.32], [1.399, 2.166, -13.218], [-4.142, 9.897, -12.98], [-4.697, 5.29, -12.897], [-0.505, 3.526, -12.868], [-0.882, 5.855, -12.864], [-5.015, 7.711, -12.737], [3.38, 4.097, -12.629], [-7.317, 8.044, -11.404], [0.644, 6.711, -11.405], [0.974, 4.419, -11.226], [-3.461, 8.543, -11.315], [-3.215, 6.112, -11.181], [-1.816, 3.6, -10.876], [2.607, 1.804, -10.949], [-1.15, 8.158, -10.902], [-0.852, 5.869, -10.659], [3.097, 3.904, -10.288], [-3.136, 9.249, -10.039], [-0.064, 1.864, -9.988], [-0.027, 3.314, -9.804], [1.155, 1.044, -9.768], [-4.52, 6.252, -9.744], [-1.686, 6.58, -9.705], [-3.155, 9.086, -8.021], [3.132, 3.625, -8.008], [-0.0, 3.636, -7.868], [-4.688, 6.345, -7.864], [-1.587, 6.38, -7.822], [-6.328, 9.063, -7.849], [-3.089, 3.614, -8.062], [-4.713, 8.186, -7.311], [0.034, 5.47, -7.32], [-1.571, 2.697, -7.265], [-1.596, 8.221, -7.265], [-3.193, 10.874, -7.288], [1.588, 2.732, -7.273], [-3.131, 5.398, -7.255], [-4.712, 8.178, -5.384], [-3.139, 5.427, -5.362], [-1.584, 8.191, -5.369], [-1.574, 2.715, -5.371], [0.019, 5.455, -5.387], [-0.019, -0.007, -5.383], [1.581, 2.73, -5.372], [-6.297, 9.075, -4.832], [-4.714, 6.359, -4.822], [-3.155, 9.082, -4.806], [-3.139, 3.623, -4.801], [-1.565, 6.359, -4.829], [3.145, 3.629, -4.802], [0.001, 3.636, -4.825], [-6.291, 9.08, -2.846], [-4.718, 6.356, -2.846], [-3.145, 9.08, -2.846], [-3.145, 3.632, -2.846], [-1.573, 6.356, -2.846], [3.145, 3.632, -2.846], [0.0, 3.632, -2.846], [-4.718, 8.172, -2.178], [-3.145, 5.448, -2.178], [-1.573, 8.172, -2.178], [-1.573, 2.724, -2.178], [0.0, 5.448, -2.178], [0.0, 0.0, -2.178], [1.573, 2.724, -2.178], [-4.718, 8.172, -0.286], [-3.145, 5.448, -0.286], [-1.573, 8.172, -0.286], [-1.573, 2.724, -0.286], [0.0, 5.448, -0.286], [0.0, 0.0, -0.286], [1.573, 2.724, -0.286], [-6.291, 9.08, 0.286], [-4.718, 6.356, 0.286], [-3.145, 9.08, 0.286], [-3.145, 3.632, 0.286], [-1.573, 6.356, 0.286], [3.145, 3.632, 0.286], [0.0, 3.632, 0.286], [-6.291, 9.08, 2.252], [-4.718, 6.356, 2.252], [-3.145, 9.08, 2.252], [-3.145, 3.632, 2.252], [-1.573, 6.356, 2.252], [3.145, 3.632, 2.252], [0.0, 3.632, 2.252], [-4.718, 8.172, 2.919], [-3.145, 5.448, 2.919], [-1.573, 8.172, 2.919], [-1.573, 2.724, 2.919], [0.0, 5.448, 2.919], [0.0, 0.0, 2.919], [1.573, 2.724, 2.919], [-4.715, 8.169, 4.806], [-3.147, 5.453, 4.807], [-1.574, 8.17, 4.808], [-1.572, 2.724, 4.804], [-0.002, 5.455, 4.802], [0.004, -0.003, 4.802], [1.58, 2.722, 4.8], [-6.286, 9.072, 5.394], [-4.726, 6.355, 5.41], [-3.144, 9.077, 5.409], [-3.15, 3.64, 5.384], [-1.578, 6.36, 5.414], [3.153, 3.625, 5.384], [0.008, 3.636, 5.367], [0.012, 3.639, 7.303], [-6.285, 9.069, 7.338], [-3.154, 3.646, 7.329], [3.161, 3.623, 7.333], [-4.74, 6.352, 7.362], [-3.134, 9.085, 7.361], [-1.584, 6.362, 7.376], [-1.567, 2.735, 7.937], [1.574, 2.709, 7.989], [0.003, 5.445, 8.019], [-4.708, 8.168, 8.057], [-7.844, 8.174, 8.055], [-3.175, 5.46, 8.056], [-1.586, 8.175, 8.098], [-1.526, 2.73, 9.795], [1.569, 2.751, 9.854], [-4.624, 8.204, 9.908], [0.024, 5.39, 9.892], [-3.184, 5.459, 9.927], [-0.019, 0.024, 9.946], [-1.613, 8.169, 9.995], [3.116, 3.672, 10.345], [-3.093, 3.622, 10.392], [-0.002, 3.579, 10.446], [-1.562, 6.309, 10.483], [-6.225, 9.067, 10.554], [-3.152, 9.156, 10.611], [-4.784, 6.349, 10.639], [-2.726, 3.475, 11.868], [1.697, 1.581, 11.958], [2.682, 3.849, 12.376], [-5.677, 7.48, 12.366], [-1.579, 5.844, 12.46], [-0.098, 3.261, 12.651], [0.792, 5.33, 12.851], [-3.717, 9.494, 12.812], [0.286, 0.776, 12.87], [-3.387, 7.155, 12.98], [-4.25, 5.111, 12.947], [-1.834, 8.137, 14.216], [-2.328, 3.59, 14.203], [1.838, 1.775, 14.244], [1.42, 4.157, 14.33], [-6.958, 7.795, 14.349], [-2.737, 5.988, 14.472], [-0.939, 0.991, 14.782], [-0.374, 5.524, 14.836], [-4.634, 7.371, 14.836], [0.042, 3.135, 15.988], [-4.158, 4.953, 16.018], [-3.636, 9.504, 16.002], [2.359, 2.659, 16.458], [-1.84, 4.483, 16.434], [-6.033, 6.281, 16.462], [1.995, 5.054, 16.584], [-2.206, 6.873, 16.608], [-6.412, 8.678, 16.588], [-0.282, 5.467, 17.886], [-4.483, 7.295, 17.882], [-0.815, 0.944, 17.882], [-1.171, 3.321, 18.019], [-0.649, 7.867, 18.018], [-4.852, 9.691, 17.998], [-3.047, 4.654, 18.463], [-2.538, 9.201, 18.455], [1.134, 2.852, 18.456], [2.1, 5.008, 19.671], [-2.079, 6.811, 19.642], [-6.283, 8.639, 19.638], [-0.299, 1.804, 20.091], [0.226, 6.349, 20.093], [-3.971, 8.146, 20.088], [-0.652, 4.2, 20.253], [-4.853, 5.995, 20.216], [3.523, 2.381, 20.217], [-2.938, 4.601, 21.541], [-2.416, 9.164, 21.47], [1.258, 2.799, 21.518], [0.92, 5.158, 21.75], [-3.308, 6.994, 21.604], [0.358, 0.65, 21.644], [-0.972, 6.507, 22.127], [-5.19, 8.341, 22.098], [-1.477, 2.015, 22.118]]}, "structure_relaxed_in_r2scan": {"lattice_angstrom": [[4.718, 2.724, 0.0], [-7.864, 8.172, 0.0], [-1.853, 2.002, 36.588]], "species": ["W", "W", "W", "B", "B", "B", "W", "W", "W", "W", "B", "W", "B", "W", "W", "W", "W", "B", "B", "N", "B", "N", "N", "N", "N", "Ga", "Ga", "Ga", "Ga", "Ga", "Ga", "Ga", "N", "N", "N", "N", "N", "N", "N", "Al", "Al", "Al", "Al", "Al", "Al", "Al", "N", "N", "N", "N", "N", "N", "N", "Ga", "Ga", "Ga", "Ga", "Ga", "Ga", "Ga", "N", "N", "N", "N", "N", "N", "N", "Al", "Al", "Al", "Al", "Al", "Al", "Al", "N", "N", "N", "N", "N", "N", "N", "Ga", "Ga", "Ga", "Ga", "Ga", "Ga", "Ga", "N", "N", "N", "N", "N", "N", "N", "Al", "Al", "Al", "Al", "Al", "Al", "Al", "N", "N", "N", "N", "N", "N", "N", "Ga", "Ga", "Ga", "Ga", "Ga", "Ga", "Ga", "N", "N", "N", "N", "N", "N", "N", "Al", "Al", "Al", "Al", "Al", "Al", "Al", "N", "N", "N", "N", "N", "N", "N", "B", "B", "W", "W", "W", "W", "B", "W", "B", "B", "W", "W", "W", "W", "B", "B", "B", "W", "W", "W", "W", "W", "W", "B", "B", "B", "W", "W", "W", "W", "W", "W", "B", "B", "B", "W", "W", "W", "W", "W", "W", "B", "B", "B", "W", "W", "W", "W", "W", "W", "B", "B", "B", "W", "W", "W"], "cartesian_positions_angstrom": [[-2.914, 3.927, -13.335], [-2.377, 8.446, -13.272], [1.266, 2.139, -13.185], [-4.243, 9.917, -13.026], [-4.775, 5.308, -12.928], [-0.585, 3.519, -12.867], [-0.952, 5.837, -12.855], [-5.097, 7.711, -12.708], [3.31, 4.09, -12.636], [-7.382, 8.013, -11.399], [0.598, 6.7, -11.393], [0.882, 4.442, -11.24], [-3.574, 8.581, -11.219], [-3.281, 6.061, -11.193], [-1.886, 3.633, -10.844], [2.498, 1.878, -11.003], [-1.238, 8.169, -10.909], [-0.822, 5.916, -10.639], [3.003, 3.967, -10.28], [-2.965, 9.16, -9.988], [-0.128, 1.916, -9.992], [-0.094, 3.36, -9.788], [1.083, 1.071, -9.79], [-4.57, 6.257, -9.755], [-1.723, 6.538, -9.71], [-3.144, 9.086, -8.006], [3.126, 3.637, -8.035], [-0.01, 3.641, -7.855], [-4.688, 6.335, -7.869], [-1.589, 6.374, -7.82], [-6.339, 9.072, -7.885], [-3.065, 3.615, -8.13], [-4.723, 8.189, -7.318], [0.043, 5.478, -7.318], [-1.569, 2.695, -7.245], [-1.592, 8.212, -7.246], [-3.192, 10.874, -7.286], [1.586, 2.729, -7.272], [-3.132, 5.398, -7.242], [-4.716, 8.179, -5.398], [-3.138, 5.424, -5.368], [-1.58, 8.187, -5.367], [-1.576, 2.716, -5.377], [0.025, 5.459, -5.402], [-0.021, -0.005, -5.392], [1.581, 2.729, -5.381], [-6.298, 9.074, -4.82], [-4.712, 6.362, -4.808], [-3.155, 9.082, -4.798], [-3.139, 3.624, -4.785], [-1.563, 6.358, -4.812], [3.144, 3.629, -4.79], [0.004, 3.639, -4.814], [-6.291, 9.08, -2.846], [-4.718, 6.356, -2.846], [-3.145, 9.08, -2.846], [-3.145, 3.632, -2.846], [-1.573, 6.356, -2.846], [3.145, 3.632, -2.846], [0.0, 3.632, -2.846], [-4.718, 8.172, -2.178], [-3.145, 5.448, -2.178], [-1.573, 8.172, -2.178], [-1.573, 2.724, -2.178], [0.0, 5.448, -2.178], [0.0, 0.0, -2.178], [1.573, 2.724, -2.178], [-4.718, 8.172, -0.286], [-3.145, 5.448, -0.286], [-1.573, 8.172, -0.286], [-1.573, 2.724, -0.286], [0.0, 5.448, -0.286], [0.0, 0.0, -0.286], [1.573, 2.724, -0.286], [-6.291, 9.08, 0.286], [-4.718, 6.356, 0.286], [-3.145, 9.08, 0.286], [-3.145, 3.632, 0.286], [-1.573, 6.356, 0.286], [3.145, 3.632, 0.286], [0.0, 3.632, 0.286], [-6.291, 9.08, 2.252], [-4.718, 6.356, 2.252], [-3.145, 9.08, 2.252], [-3.145, 3.632, 2.252], [-1.573, 6.356, 2.252], [3.145, 3.632, 2.252], [0.0, 3.632, 2.252], [-4.718, 8.172, 2.919], [-3.145, 5.448, 2.919], [-1.573, 8.172, 2.919], [-1.573, 2.724, 2.919], [0.0, 5.448, 2.919], [0.0, 0.0, 2.919], [1.573, 2.724, 2.919], [-4.716, 8.171, 4.812], [-3.149, 5.456, 4.813], [-1.576, 8.171, 4.815], [-1.574, 2.728, 4.811], [-0.004, 5.459, 4.808], [0.002, 0.0, 4.804], [1.576, 2.726, 4.805], [-6.288, 9.076, 5.38], [-4.727, 6.358, 5.404], [-3.144, 9.083, 5.399], [-3.152, 3.645, 5.383], [-1.579, 6.36, 5.411], [3.152, 3.629, 5.376], [0.005, 3.642, 5.36], [0.008, 3.647, 7.306], [-6.291, 9.076, 7.332], [-3.158, 3.653, 7.342], [3.161, 3.63, 7.335], [-4.737, 6.355, 7.367], [-3.134, 9.095, 7.36], [-1.585, 6.361, 7.385], [-1.569, 2.741, 7.922], [1.572, 2.717, 7.959], [0.003, 5.449, 8.015], [-4.711, 8.18, 8.02], [-7.845, 8.183, 8.042], [-3.174, 5.466, 8.059], [-1.587, 8.175, 8.073], [-1.532, 2.726, 9.794], [1.558, 2.756, 9.836], [-4.638, 8.223, 9.884], [0.029, 5.386, 9.914], [-3.189, 5.473, 9.96], [-0.033, 0.033, 9.962], [-1.618, 8.176, 9.985], [3.096, 3.674, 10.325], [-3.084, 3.625, 10.393], [-0.01, 3.57, 10.421], [-1.548, 6.318, 10.479], [-6.228, 9.091, 10.525], [-3.157, 9.149, 10.564], [-4.806, 6.402, 10.585], [-2.752, 3.433, 11.869], [1.728, 1.546, 11.945], [2.697, 3.877, 12.403], [-5.657, 7.407, 12.361], [-1.564, 5.868, 12.492], [-0.051, 3.221, 12.674], [0.793, 5.298, 12.844], [-3.69, 9.462, 12.823], [0.276, 0.743, 12.828], [-3.417, 7.098, 12.983], [-4.231, 5.026, 12.996], [-1.842, 8.106, 14.215], [-2.323, 3.579, 14.212], [1.84, 1.727, 14.232], [1.458, 4.107, 14.364], [-6.947, 7.748, 14.386], [-2.717, 5.948, 14.508], [-0.919, 0.94, 14.78], [-0.357, 5.484, 14.839], [-4.636, 7.348, 14.838], [0.019, 3.12, 15.994], [-4.197, 4.947, 16.018], [-3.658, 9.492, 16.029], [2.332, 2.695, 16.404], [-1.876, 4.51, 16.381], [-6.068, 6.312, 16.415], [2.01, 5.061, 16.588], [-2.204, 6.875, 16.623], [-6.404, 8.699, 16.593], [-0.294, 5.416, 17.86], [-4.509, 7.25, 17.876], [-0.828, 0.901, 17.874], [-1.135, 3.239, 18.097], [-0.614, 7.782, 18.092], [-4.821, 9.622, 18.07], [-3.016, 4.62, 18.434], [-2.511, 9.159, 18.452], [1.164, 2.834, 18.448], [2.069, 5.001, 19.703], [-2.114, 6.787, 19.667], [-6.315, 8.633, 19.645], [-0.342, 1.843, 20.022], [0.192, 6.391, 19.998], [-4.016, 8.176, 20.017], [-0.635, 4.209, 20.262], [-4.836, 5.993, 20.238], [3.531, 2.376, 20.239], [-2.947, 4.539, 21.52], [-2.442, 9.118, 21.455], [1.248, 2.732, 21.507], [0.96, 5.06, 21.848], [-3.28, 6.924, 21.653], [0.388, 0.56, 21.713], [-0.938, 6.475, 22.092], [-5.182, 8.303, 22.093], [-1.443, 1.962, 22.108]]}}, {"contact_face": "(100)", "contact_strains_percent": [-0.9, -2.0], "area_angstrom2": 51.4, "formula": "Al24B19Ga24N50W40", "electron_barrier_eV": 1.23, "hole_barrier_eV": 2.96, "interface_energy_J_per_m2": 2.6, "rough_electron_barrier_at_the_opposite_face_eV": 2.44, "k_mesh": [6, 4, 1], "largest_force_eV_per_angstrom": 0.107, "relaxation_settled": true, "thickest_mixed_layer_angstrom": 0.0, "contact_atoms": 59, "contact_atoms_over_3.6_angstrom_from_the_semiconductors": 40, "structure_from_the_learned_potential": {"lattice_angstrom": [[4.718, 2.724, 0.0], [-4.718, 8.172, 0.0], [-1.284, 2.141, 35.205]], "species": ["W", "W", "W", "W", "B", "B", "B", "B", "W", "W", "W", "W", "W", "W", "W", "W", "N", "N", "N", "Ga", "Ga", "Ga", "Ga", "Ga", "N", "Ga", "N", "N", "N", "N", "Al", "Al", "Al", "Al", "Al", "Al", "N", "N", "N", "N", "N", "N", "Ga", "Ga", "Ga", "Ga", "Ga", "Ga", "N", "N", "N", "N", "N", "N", "Al", "Al", "Al", "Al", "Al", "Al", "N", "N", "N", "N", "N", "N", "Ga", "Ga", "Ga", "Ga", "Ga", "Ga", "N", "N", "N", "N", "N", "N", "Al", "Al", "Al", "Al", "Al", "Al", "N", "N", "N", "N", "N", "N", "Ga", "Ga", "Ga", "Ga", "Ga", "Ga", "N", "N", "N", "N", "N", "N", "Al", "Al", "Al", "Al", "Al", "Al", "N", "N", "N", "N", "N", "N", "B", "B", "B", "W", "W", "W", "W", "W", "W", "W", "W", "B", "B", "B", "B", "W", "W", "W", "W", "W", "W", "W", "W", "B", "B", "B", "B", "W", "W", "W", "W", "W", "W", "W", "W", "B", "B", "B", "B", "W", "W", "W", "W"], "cartesian_positions_angstrom": [[-2.99, 6.825, -13.211], [-0.654, 2.728, -13.263], [-0.248, 5.676, -13.152], [2.141, 1.6, -13.188], [0.663, 7.692, -12.249], [-0.413, 9.551, -12.251], [3.03, 3.607, -12.31], [1.953, 5.456, -12.267], [-1.911, 4.766, -11.239], [0.473, 0.723, -11.339], [-1.429, 7.678, -11.193], [0.923, 3.554, -11.333], [2.918, 2.079, -10.491], [0.507, 6.075, -10.506], [0.92, 9.126, -10.45], [3.234, 4.952, -10.456], [-0.42, 4.076, -9.875], [-2.893, 8.43, -9.858], [-1.588, 2.712, -7.296], [1.576, 6.361, -8.012], [3.153, 3.598, -8.042], [-0.043, 9.107, -7.955], [-3.147, 9.007, -7.893], [-0.03, 3.662, -7.908], [1.546, 2.701, -7.347], [-1.527, 6.38, -7.998], [4.701, 2.738, -7.234], [-1.557, 8.149, -7.243], [1.606, 8.191, -7.323], [-0.0, 5.462, -7.256], [1.585, 8.178, -5.395], [-1.563, 8.164, -5.356], [3.138, 5.439, -5.384], [0.002, 5.456, -5.362], [-0.007, 0.003, -5.356], [1.57, 2.718, -5.401], [0.009, 9.076, -4.81], [-3.142, 9.082, -4.814], [1.577, 6.362, -4.818], [-1.572, 6.352, -4.801], [3.131, 3.629, -4.814], [-0.002, 3.626, -4.83], [0.0, 9.08, -2.846], [-3.145, 9.08, -2.846], [1.573, 6.356, -2.846], [-1.573, 6.356, -2.846], [3.145, 3.632, -2.846], [0.0, 3.632, -2.846], [1.573, 8.172, -2.178], [-1.573, 8.172, -2.178], [3.145, 5.448, -2.178], [0.0, 5.448, -2.178], [0.0, 0.0, -2.178], [1.573, 2.724, -2.178], [1.573, 8.172, -0.286], [-1.573, 8.172, -0.286], [3.145, 5.448, -0.286], [0.0, 5.448, -0.286], [0.0, 0.0, -0.286], [1.573, 2.724, -0.286], [0.0, 9.08, 0.286], [-3.145, 9.08, 0.286], [1.573, 6.356, 0.286], [-1.573, 6.356, 0.286], [3.145, 3.632, 0.286], [0.0, 3.632, 0.286], [0.0, 9.08, 2.252], [-3.145, 9.08, 2.252], [1.573, 6.356, 2.252], [-1.573, 6.356, 2.252], [3.145, 3.632, 2.252], [0.0, 3.632, 2.252], [1.573, 8.172, 2.919], [-1.573, 8.172, 2.919], [3.145, 5.448, 2.919], [0.0, 5.448, 2.919], [0.0, 0.0, 2.919], [1.573, 2.724, 2.919], [1.571, 8.176, 4.806], [-1.567, 8.171, 4.804], [3.141, 5.45, 4.804], [-0.006, 5.456, 4.8], [0.008, -0.005, 4.807], [1.577, 2.721, 4.796], [0.001, 9.072, 5.42], [-3.131, 9.074, 5.398], [1.559, 6.366, 5.397], [-1.581, 6.36, 5.421], [3.151, 3.625, 5.371], [0.002, 3.639, 5.363], [-0.006, 3.638, 7.294], [3.148, 3.614, 7.309], [-3.109, 9.081, 7.346], [1.541, 6.367, 7.344], [-1.584, 6.369, 7.377], [0.011, 9.075, 7.376], [3.132, 5.447, 7.913], [1.554, 2.732, 7.989], [-4.688, 8.18, 8.002], [-0.031, 5.438, 8.048], [-3.142, 5.452, 8.114], [-1.545, 8.172, 8.134], [3.13, 5.42, 9.748], [0.083, 0.101, 9.854], [1.514, 2.742, 9.868], [-0.043, 5.358, 9.917], [-3.099, 5.4, 9.988], [-1.53, 8.205, 10.037], [3.142, 3.619, 10.272], [1.558, 6.258, 10.375], [-0.114, 3.541, 10.493], [1.631, 0.984, 10.53], [0.107, 9.222, 10.598], [-1.551, 6.359, 10.734], [3.08, 3.502, 11.755], [1.707, 5.91, 11.848], [-0.508, 9.634, 11.948], [-0.689, 2.909, 12.58], [-3.028, 6.829, 12.556], [1.99, 1.579, 12.626], [-0.449, 5.784, 12.76], [1.657, 4.193, 13.449], [4.416, 3.09, 13.545], [2.032, 7.186, 13.628], [-0.74, 8.254, 13.644], [0.583, 2.373, 14.453], [-2.866, 8.235, 14.478], [-0.464, 4.164, 14.493], [-1.836, 6.467, 14.56], [0.792, 9.172, 15.537], [3.158, 5.072, 15.462], [2.765, 2.128, 15.41], [0.384, 6.186, 15.44], [0.452, 0.808, 16.324], [-1.908, 4.863, 16.346], [-1.517, 7.842, 16.424], [0.857, 3.735, 16.379], [1.728, 5.773, 17.324], [-0.644, 9.894, 17.33], [0.693, 7.56, 17.333], [3.061, 3.475, 17.317], [-0.391, 5.752, 18.315], [1.97, 1.668, 18.314], [-3.161, 6.883, 18.253], [-0.788, 2.796, 18.233], [-0.74, 8.282, 19.159], [1.626, 4.19, 19.136], [2.028, 7.15, 19.215], [4.384, 3.067, 19.224], [0.554, 2.371, 20.129], [-1.824, 6.472, 20.135], [-0.482, 4.158, 20.128], [-2.852, 8.256, 20.146], [3.166, 5.07, 21.111], [0.789, 9.176, 21.144], [0.372, 6.203, 21.057], [2.746, 2.107, 21.093]]}, "structure_relaxed_in_r2scan": {"lattice_angstrom": [[4.718, 2.724, 0.0], [-4.718, 8.172, 0.0], [-1.304, 2.091, 35.245]], "species": ["W", "W", "W", "W", "B", "B", "B", "B", "W", "W", "W", "W", "W", "W", "W", "W", "N", "N", "N", "Ga", "Ga", "Ga", "Ga", "Ga", "N", "Ga", "N", "N", "N", "N", "Al", "Al", "Al", "Al", "Al", "Al", "N", "N", "N", "N", "N", "N", "Ga", "Ga", "Ga", "Ga", "Ga", "Ga", "N", "N", "N", "N", "N", "N", "Al", "Al", "Al", "Al", "Al", "Al", "N", "N", "N", "N", "N", "N", "Ga", "Ga", "Ga", "Ga", "Ga", "Ga", "N", "N", "N", "N", "N", "N", "Al", "Al", "Al", "Al", "Al", "Al", "N", "N", "N", "N", "N", "N", "Ga", "Ga", "Ga", "Ga", "Ga", "Ga", "N", "N", "N", "N", "N", "N", "Al", "Al", "Al", "Al", "Al", "Al", "N", "N", "N", "N", "N", "N", "B", "B", "B", "W", "W", "W", "W", "W", "W", "W", "W", "B", "B", "B", "B", "W", "W", "W", "W", "W", "W", "W", "W", "B", "B", "B", "B", "W", "W", "W", "W", "W", "W", "W", "W", "B", "B", "B", "B", "W", "W", "W", "W"], "cartesian_positions_angstrom": [[-2.982, 6.86, -13.236], [-0.653, 2.788, -13.257], [-0.256, 5.711, -13.22], [2.147, 1.621, -13.223], [0.723, 7.667, -12.264], [-0.408, 9.63, -12.259], [3.058, 3.611, -12.315], [1.922, 5.567, -12.271], [-1.835, 4.855, -11.246], [0.506, 0.793, -11.31], [-1.419, 7.698, -11.238], [0.93, 3.561, -11.303], [2.96, 2.122, -10.499], [0.518, 6.126, -10.507], [0.954, 9.158, -10.48], [3.228, 4.99, -10.492], [-0.398, 4.118, -9.86], [-2.864, 8.434, -9.874], [-1.586, 2.703, -7.284], [1.566, 6.338, -8.048], [3.161, 3.604, -8.05], [-0.038, 9.094, -8.019], [-3.142, 9.004, -7.915], [-0.039, 3.665, -7.915], [1.544, 2.702, -7.344], [-1.555, 6.358, -7.95], [4.709, 2.728, -7.241], [-1.558, 8.153, -7.246], [1.586, 8.164, -7.298], [-0.01, 5.451, -7.23], [1.575, 8.17, -5.4], [-1.564, 8.165, -5.369], [3.136, 5.436, -5.394], [-0.002, 5.452, -5.361], [-0.006, -0.002, -5.376], [1.568, 2.716, -5.414], [0.005, 9.076, -4.796], [-3.143, 9.08, -4.804], [1.574, 6.356, -4.799], [-1.577, 6.353, -4.79], [3.131, 3.624, -4.804], [-0.002, 3.622, -4.81], [0.0, 9.08, -2.846], [-3.145, 9.08, -2.846], [1.573, 6.356, -2.846], [-1.573, 6.356, -2.846], [3.145, 3.632, -2.846], [0.0, 3.632, -2.846], [1.573, 8.172, -2.178], [-1.573, 8.172, -2.178], [3.145, 5.448, -2.178], [0.0, 5.448, -2.178], [0.0, 0.0, -2.178], [1.573, 2.724, -2.178], [1.573, 8.172, -0.286], [-1.573, 8.172, -0.286], [3.145, 5.448, -0.286], [0.0, 5.448, -0.286], [0.0, 0.0, -0.286], [1.573, 2.724, -0.286], [0.0, 9.08, 0.286], [-3.145, 9.08, 0.286], [1.573, 6.356, 0.286], [-1.573, 6.356, 0.286], [3.145, 3.632, 0.286], [0.0, 3.632, 0.286], [0.0, 9.08, 2.252], [-3.145, 9.08, 2.252], [1.573, 6.356, 2.252], [-1.573, 6.356, 2.252], [3.145, 3.632, 2.252], [0.0, 3.632, 2.252], [1.573, 8.172, 2.919], [-1.573, 8.172, 2.919], [3.145, 5.448, 2.919], [0.0, 5.448, 2.919], [0.0, 0.0, 2.919], [1.573, 2.724, 2.919], [1.57, 8.174, 4.812], [-1.568, 8.171, 4.81], [3.139, 5.449, 4.812], [-0.007, 5.454, 4.806], [0.007, -0.004, 4.811], [1.575, 2.721, 4.802], [0.001, 9.074, 5.409], [-3.132, 9.076, 5.389], [1.557, 6.364, 5.392], [-1.58, 6.359, 5.412], [3.15, 3.624, 5.366], [0.001, 3.639, 5.362], [-0.007, 3.636, 7.308], [3.148, 3.609, 7.316], [-3.107, 9.082, 7.348], [1.535, 6.362, 7.353], [-1.582, 6.366, 7.378], [0.011, 9.078, 7.374], [3.128, 5.44, 7.896], [1.556, 2.73, 7.977], [-4.685, 8.181, 7.985], [-0.033, 5.434, 8.038], [-3.145, 5.453, 8.083], [-1.543, 8.171, 8.101], [3.133, 5.419, 9.748], [0.096, 0.106, 9.862], [1.522, 2.739, 9.883], [-0.052, 5.358, 9.946], [-3.104, 5.411, 9.976], [-1.527, 8.208, 10.03], [3.156, 3.616, 10.266], [1.567, 6.275, 10.351], [-0.112, 3.533, 10.458], [1.644, 0.977, 10.509], [0.091, 9.22, 10.579], [-1.574, 6.368, 10.695], [3.114, 3.472, 11.752], [1.658, 5.941, 11.82], [-0.476, 9.673, 11.945], [-0.696, 2.912, 12.61], [-2.961, 6.846, 12.576], [1.998, 1.585, 12.662], [-0.429, 5.784, 12.791], [1.677, 4.212, 13.422], [4.437, 3.1, 13.557], [2.062, 7.199, 13.644], [-0.743, 8.256, 13.64], [0.567, 2.405, 14.456], [-2.874, 8.248, 14.487], [-0.446, 4.143, 14.508], [-1.841, 6.47, 14.572], [0.786, 9.186, 15.543], [3.152, 5.067, 15.495], [2.76, 2.145, 15.446], [0.381, 6.176, 15.439], [0.429, 0.797, 16.325], [-1.928, 4.855, 16.337], [-1.513, 7.863, 16.418], [0.849, 3.736, 16.402], [1.75, 5.725, 17.339], [-0.624, 9.855, 17.35], [0.665, 7.602, 17.339], [3.024, 3.535, 17.344], [-0.38, 5.76, 18.304], [1.983, 1.684, 18.303], [-3.158, 6.881, 18.267], [-0.788, 2.801, 18.277], [-0.766, 8.26, 19.189], [1.595, 4.183, 19.196], [2.005, 7.135, 19.214], [4.364, 3.054, 19.222], [0.596, 2.278, 20.143], [-1.79, 6.393, 20.135], [-0.543, 4.244, 20.159], [-2.902, 8.332, 20.142], [3.187, 5.08, 21.129], [0.808, 9.178, 21.12], [0.374, 6.209, 21.102], [2.759, 2.116, 21.121]]}}], "notes_on_the_results": {"notes": ["in cell 1 the two interfaces together hold much more N than the semiconductor's formula gives, as the search could add and remove atoms; a real contact with less N to draw on could have another barrier", "the search could add or remove atoms at the chemical potentials given, as if from a reservoir, and the interface energy includes what that gained; had the two crystals been their only source, with pure elements left over or the alloy's proportions shifted, the same cells would give 2.79 J/m², or less if those elements reacted in turn"]}, "run_times": ["structure search with the learned potential PET-MAD, 4 runs (126 to 193 atoms): 483 to 985 s each on 16 vCPUs (AMD EPYC, Intel Xeon).", "r²SCAN relaxation in our DFT code, 2 runs (157 to 193 atoms): 299 to 487 s each on 16 vCPUs (AMD EPYC).", "r²SCAN single point in our DFT code (193 atoms): 937 s on 16 vCPUs (Intel Xeon).", "r²SCAN single point in our DFT code (157 atoms): 155 s on 16 vCPUs (AMD EPYC)."]}